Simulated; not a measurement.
{"material": "amorphous In₅₆Al₂₄Zn₂₀ oxide", "nominal_atomic_percent": {"Al": 10.0, "In": 23.33, "O": 58.33, "Zn": 8.33}, "how_its_cells_were_made": "The learned potential PET-MAD-S 1.6 cooled 6 melts of about 100 atoms (starting temperature 3100 to 3600 K) at 69 to 79 K/ps, with its pressure corrected to DFT's, to 45% of their starting temperature, and then to 300 K in a few ps. VASP, in r²SCAN+rVV10 without spin, then relaxed each glass's atoms and volume at 0 K. Springs kept the hot anions from pairing. So fast a quench leaves more disorder than a real glass has, and the composition may really crystallise or unmix.", "cell": "Number 2 of 6. One cell's values scatter about the glass's.", "atoms_in_the_cell": {"Al": 10, "In": 24, "O": 60, "Zn": 9}, "structure": {"method": "A learned potential's quench, last relaxed in r²SCAN+rVV10 by our DFT code.", "cubic_cell_side_angstrom": 10.814, "positions_angstrom": {"Al": [[6.99, 5.52, 3.2], [0.34, 3.65, 7.68], [9.66, 6.93, 10.3], [4.8, 5.13, 0.82], [2.04, 4.78, 1.99], [3.51, 3.51, 7.45], [9.41, 6.84, 4.82], [4.21, 4.59, 4.07], [9.36, 2.15, 6.1], [3.61, 6.5, 6.73]], "In": [[9.99, 10.19, 10.79], [10.7, 9.98, 4.84], [4.74, 7.79, 2.79], [8.57, 1.76, 8.99], [1.84, 5.45, 9.66], [10.12, 4.14, 4.12], [6.89, 7.1, 0.03], [7.28, 0.15, 5.89], [2.59, 9.04, 10.51], [1.95, 10.26, 2.41], [3.06, 9.74, 5.54], [1.51, 1.74, 10.08], [5.25, 0.21, 3.6], [8.73, 5.22, 7.69], [9.97, 3.73, 0.27], [7.98, 8.76, 2.65], [6.27, 3.25, 5.94], [0.79, 7.61, 7.79], [8.72, 1.16, 2.86], [2.35, 2.1, 5.18], [1.81, 6.94, 4.44], [6.25, 10.39, 0.24], [8.67, 8.71, 8.02], [5.4, 8.98, 8.21]], "O": [[1.61, 10.59, 9.22], [0.52, 2.53, 4.39], [3.03, 3.65, 3.05], [0.0, 5.82, 0.12], [0.12, 5.99, 5.01], [5.5, 1.02, 1.73], [5.73, 1.33, 5.25], [8.72, 3.8, 9.38], [0.83, 3.59, 9.49], [6.84, 5.15, 6.78], [9.64, 8.31, 3.86], [3.28, 5.24, 7.91], [1.54, 0.26, 6.07], [2.3, 7.46, 9.26], [3.61, 5.99, 5.02], [9.35, 0.39, 5.73], [1.5, 6.38, 2.5], [5.98, 4.34, 4.04], [1.85, 3.21, 6.92], [8.31, 10.46, 1.24], [8.68, 5.59, 3.74], [5.15, 7.16, 7.22], [10.33, 1.51, 10.76], [3.31, 2.19, 8.94], [10.41, 1.94, 7.67], [9.82, 3.91, 6.4], [0.22, 5.59, 8.04], [8.5, 2.89, 1.64], [7.39, 10.49, 3.76], [6.74, 1.43, 10.07], [4.01, 3.44, 5.62], [10.54, 9.07, 6.82], [10.3, 8.28, 9.41], [0.46, 3.86, 1.97], [8.68, 7.03, 6.41], [3.14, 0.66, 3.8], [9.19, 10.59, 8.87], [7.74, 2.01, 7.0], [8.99, 7.6, 1.02], [1.62, 8.98, 4.08], [4.31, 10.3, 7.06], [5.21, 6.06, 10.13], [5.07, 3.38, 0.59], [3.42, 9.0, 1.61], [2.94, 4.85, 0.47], [4.28, 5.79, 2.47], [8.28, 6.56, 9.29], [2.41, 7.77, 6.43], [10.71, 0.27, 2.92], [0.75, 9.16, 0.94], [2.22, 1.33, 1.23], [6.21, 8.58, 1.47], [4.41, 10.0, 9.84], [5.26, 3.44, 7.94], [6.66, 7.18, 3.88], [6.97, 8.88, 9.61], [4.67, 9.14, 4.34], [7.03, 9.15, 6.8], [6.64, 5.52, 1.46], [8.63, 2.59, 4.45]], "Zn": [[6.79, 2.62, 1.0], [3.39, 0.34, 8.43], [5.18, 2.47, 9.58], [5.58, 5.36, 8.37], [6.69, 7.09, 5.89], [0.8, 2.02, 2.51], [0.1, 7.4, 1.73], [3.87, 2.25, 1.74], [0.23, 0.07, 7.66]]}}, "density": {"method": "The volume that VASP's r²SCAN+rVV10 gave after the learned potential's quench.", "known_error": "It was 4% from the measured density (root mean square) in 45 oxide glasses and dense films.", "g_per_cm3": 6.01}, "thermal_conductivity": {"method": "Calculated by the harmonic theory of Allen and Feldman, in r²SCAN+rVV10 without spin, by our plane-wave PAW DFT code. That relaxed the cell's atoms again at its volume, to 0.003 eV/Å, and found its force constants by perturbation theory, at 500 eV and Γ. They were interpolated to 4×4×4 wavevectors, with the long-ranged forces of the Born charges. A mode's diffusivity sums its couplings to the others by the heat flux, and we gave that sum's delta function a Gaussian's standard deviation of 1.1 meV, which is four spacings of the lower half of the modes. The modes have Bose–Einstein statistics, and the structure is frozen at every temperature. Anharmonicity, the long free paths of sound waves, any electrons' heat and a film's interfaces are left out.", "known_error": "It usually reads low, and it failed its check on films. For about 55 bulk oxide glasses at room temperature, it gave a median 0.8 of the measured value, and 0.65 to 1.1 for eight in ten. About a quarter of those were measured as diffusivities, which we multiplied by our own heat capacities. For 19 oxide and nitride films the median was 0.8 too, but that range was 0.5 to 1.6, and it predicted the changes between one laboratory's films no better than assuming none. In–Zn and In–Ga–Zn oxides read 0.45 to 0.75, and no oxide of Hf or Zr could be checked. Other temperatures are nearly unchecked, and the cold values can be much lower still, as Si₃N₄'s was at 100 K.", "at_300_k_w_per_m_k": 0.771, "along_x_y_and_z_at_300_k_w_per_m_k": [0.81, 0.748, 0.755], "by_temperature_w_per_m_k": {"100 K": 0.407, "150 K": 0.549, "200 K": 0.65, "250 K": 0.721, "300 K": 0.771, "400 K": 0.831, "500 K": 0.864, "600 K": 0.883}}, "dielectric_response": {"method": "Perturbation theory in r²SCAN+rVV10 by our DFT code, on a shifted 2×2×2 mesh, with the ions' part from the harmonic modes at Γ. One soft mode can dominate that part in a cell.", "known_error": "These weren't themselves checked against measurements. In 356 oxide cells both constants were a median 2% above those of a method in VASP, whose static constant erred by about 25% against measured oxides. That one was 1.6 to 1.8 times too high for five of nine films with much La or Zr, and only 0.4 to 0.6 of the four highest measured constants, those of Nb₂O₅, SrTa₂O₆, LaLuO₃ and a bismuth borate.", "electronic_dielectric_constant": 4.05, "static_dielectric_constant": 14.2, "mean_born_charges_e": {"Al": 2.82, "In": 3.23, "O": -2.08, "Zn": 2.13}}, "run_times": ["r²SCAN+rVV10 relaxation, perturbation theory with a field and Allen–Feldman sums in our DFT code (103 atoms): 662 s on 16 vCPUs (AMD EPYC)."]}